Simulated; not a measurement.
{"formula": "Ba4Mo3O10", "space_group": "C2/m", "property": "vacancy", "of": {"defect": "Mo vacancy", "charge": 0}, "method": {"name": "r²SCAN+U (U = 2.7 eV on Mo) supercell, relaxed in a fixed cell", "program": "dft", "known_error": ""}, "notes": ["An element's sites are numbered in the order in which the structure lists them.", "The remaining notes are on the crystal's structure and ground state.", "The crystal's structure is within 0.1 Å of space group Immm.", "r²SCAN+U can choose the wrong magnetic order, or give one to a crystal that really has none.", "With a U, an order of the d orbitals can distort a crystal far more than it really does."], "caution": "The crystal's structure or ground state is in some doubt; see the notes after the results.", "values": {"formation_energy_with_its_atom_put_in_its_element_eV": null, "element_as": null, "change_of_net_moment_muB": null}, "structure": {"cell": {"a": 5.727, "b": 29.901, "c": 4.004, "beta": 133.89}, "sites": [["Ba", "4g", 0, 0.2967, 0], ["Ba", "4g", 0, 0.431, 0], ["Mo", "2a", 0, 0, 0], ["Mo", "4g", 0, 0.1384, 0], ["O", "2c", 0, 0, 0.5], ["O", "2d", 0, 0.5, 0.5], ["O", "4g", 0, 0.0669, 0], ["O", "4g", 0, 0.2073, 0], ["O", "4h", 0, 0.1373, 0.5], ["O", "4h", 0, 0.3623, 0.5]], "relaxed_in": "r²SCAN+U (U = 2.7 eV on Mo)", "starting_structure": "a calculated one from the Alexandria database"}, "ground_state": {"method": "r²SCAN+U", "program": "dft", "energy_above_hull_meV_per_atom": 23, "magnetic_order": "antiferromagnetic"}, "notes_on_the_results": {"notes": ["Its energy isn't settled. The crystal itself has a lower form, into which the defect lets it relax. With the atom put back, the supercell of 102 atoms relaxes to 8 meV per atom under the crystal, or 0.78 eV in all. There O has moved furthest, by 0.11 Å, and to within 0.1 Å the space group is P-1. In a metal, so small a gain may come from the sampling of k-points. In a supercell of 102 atoms that repeats every 9.2 Å, the calculation gave 1.86 eV for the vacancy on Mo1, against Mo's fitted energy. The vacancy is set against the supercell relaxed without it, which lies 0.78 eV under the undistorted crystal. The cell's net moment changed by 2.00 μB. A lone vacancy's energy in this crystal may be very different, so nothing here counts as a value. A learned potential (PET-OMat) gave DFT its first guess.", "The remaining notes are on the crystal's structure and ground state.", "The crystal's relaxation began in space group I4/mmm with 17 atoms in the primitive cell, and didn't keep that symmetry.", "Another structure of this formula, one from Alexandria in space group Cmmm, lies 11 meV per atom below the crystal.", "The crystal comes out as a metal with its U, which suits insulators: a U favours moments, and an order of charges or orbitals that would open a gap can be missed."]}, "run_times": {"this_property": ["The learned potential PET-OMat, relaxations of a supercell with a vacancy (101 atoms, 2 defect positions): 1.9 min on 16 vCPUs (Intel Xeon).", "r²SCAN+U relaxation in a fixed cell, 5 runs (12 k-points, spin-polarised): from 8.5 min (101 atoms, 11 steps) to 62 min (101 atoms, 15 steps) on 16 vCPUs (Intel Xeon), summing to 2.5 h.", "r²SCAN+U single point, 7 runs (spin-polarised): from 67 s (34 atoms, 36 k-points) to 26 min (101 atoms, 112 k-points) on 16 vCPUs, summing to 77 min.", "Together these used 61 vCPU-hours.", "Its runs, timed or not, include those on the perfect crystal, but not any shared ones behind its element's energy."]}}